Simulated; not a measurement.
{"formula": "ScMgRh4Al2", "space_group": "P4/mmm", "property": "Bader charges", "method": {"name": "r²SCAN, with Bader's analysis of the density", "program": "our DFT code", "known_error": "In our tests on over 100 crystals, our DFT code's and VASP's mean charges of an element differed by 0.01 e in the median, and by about 0.3 e at most, in perchlorates, where our DFT code's match a calculation with all the electrons."}, "notes": ["A Bader charge is not an oxidation state: in a salt it's usually smaller, and in an alloy it also counts how the atoms share the space.", "Our own script averages the atoms' charges, and gives any maximum of the density on a bond between two like atoms of a non-metal or metalloid to those atoms.", "Electrons between the atoms, as in an electride, count as an atom's unless the density has a maximum there."], "values": {"mean_charges_e": {"Sc": 1.58, "Mg": 1.6, "Rh": -1.68, "Al": 1.77}, "mean_basin_volumes_Å3": {"Sc": 9.1, "Mg": 4.8, "Rh": 21.7, "Al": 6.7}}, "structure": {"cell": {"a": 4.322, "c": 6.117}, "sites": [["Sc", "1a", 0, 0, 0], ["Mg", "1d", 0.5, 0.5, 0.5], ["Rh", "4i", 0, 0.5, 0.2537], ["Al", "1b", 0, 0, 0.5], ["Al", "1c", 0.5, 0.5, 0]], "relaxed_in": "r²SCAN", "starting_structure": "a calculated one from the Open Quantum Materials Database"}, "ground_state": {"method": "r²SCAN", "program": "our DFT code", "energy_above_hull_meV_per_atom": 0, "magnetic_order": "none"}, "run_times": {"this_property": ["Our DFT code, r²SCAN single point with Bader charges (8 atoms, 768 k-points): 23 s on 4 vCPUs (AMD EPYC)."]}}